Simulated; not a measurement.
{"formula": "Si3N4", "space_group": "Fd-3m", "property": "point defect", "of": {"defect": "As on Si's site", "site": ["Si", "8a", 0.125, 0.125, 0.125]}, "method": {"name": "HSE06 supercell at one k-point, with the atoms held where r²SCAN left them after a search in PBEsol, and corrected for its size", "program": "VASP 6.6.1, with our DFT code for the band gap and the permittivities, and pydefect 0.10.1 for the correction"}, "notes": ["Only the nearest neighbours are listed, so longer bonds may be left out.", "The remaining notes are on the crystal's structure and ground state.", "The gap in r²SCAN is typically 20 to 30% too narrow, by our tests."], "caution": "Some of these results are doubtful; see the notes after them.", "structure": {"origin_choice": 2, "cell": {"a": 7.73}, "sites": [["Si", "8a", 0.125, 0.125, 0.125], ["Si", "16d", 0.5, 0.5, 0.5], ["N", "32e", 0.2574, 0.2574, 0.2574]], "relaxed_in": "r²SCAN", "starting_structure": "a calculated one from the Open Quantum Materials Database"}, "values": {"host_band_gap_eV": 4.75, "stable_charges": null, "transition_levels": [{"charges": "+1/-1", "above_valence_band_eV": null, "below_conduction_band_eV": null}, {"charges": "-1/-2", "above_valence_band_eV": null, "below_conduction_band_eV": null}]}, "ground_state": {"method": "r²SCAN", "program": "our DFT code", "energy_above_hull_meV_per_atom": 161, "magnetic_order": "none"}, "notes_on_the_results": {"notes": ["Charges from +1 to −3 were calculated, in a supercell of 84 atoms whose images lie 9.5 Å apart. There, at one mean-value k-point, away from Γ, VASP relaxed 18 defect structures with PBEsol, and then, with r²SCAN, the best at each charge that the defect held. A relaxation stops, often at its first step in the second functional, once it is predicted to gain under 4 meV more in the first or 8 meV in the second, and that gain is counted. One that runs out of steps may have up to 50 meV left. The size correction (after Kumagai and Oba) uses a static permittivity of 12.0. Of two sites it is on the one that is lowest at a charge of +1, by 0.38 eV in PBEsol. Its other charges were started only there, and on another site its levels may differ.", "VASP then ran HSE06 on four of the defect's structures and on the perfect cell, with the atoms held. Those are the states that were stable in r²SCAN or might become so, and the hybrid hasn't tested any other charge. The valence-band top is the perfect cell's highest level, moved by r²SCAN's step from its k-point to the true top, and the gap of 4.8 eV is HSE06's by our DFT code.", "As the Fermi level rises through the gap, the defect's charge seems to go from +1 to −1, then −2. (+1/−1) isn't settled: at a charge of 0, the study in r²SCAN, with self-interaction taken out, traps its electron, and the hybrid binds it less than that study does, and by under 0.6 eV if at all, on a structure from that study. Whatever that state's energy, the charges +1 and −1 cross 4.15 eV above the valence-band top and 0.60 eV below the conduction-band bottom, so the donor level is at least that deep. The charge of −1 may not be stable at all, since the state at a charge of 0 may lie lower. (−1/−2) isn't settled, and came out 4.73 eV above the valence-band top and 0.02 eV below the conduction-band bottom.", "Counting from the valence-band top, the study from r²SCAN's energies, in the same gap, has (+1/0) at 3.64 eV. That study's energy at a charge of 0 isn't plain r²SCAN's, whose self-interaction tends to spread a carrier. The trapped electron's energy is taken from its orbital, as calculated in the same structure without that carrier. Not all of that study's levels are settled.", "At a charge of +1, it has 4 N at 1.81 Å, where Si had 4 N at 1.77 Å. At a charge of −1, it has 4 N at 1.90 to 2.18 Å, where Si had 4 N at 1.77 Å, and lies 0.4 Å off the site. At a charge of −2, with one unpaired electron and 58% of the atoms' spin on one As and one N, it has 3 N at 1.92 Å, where Si had 4 N at 1.77 Å (of which 1 N is now 2.52 Å away), and lies 0.6 Å off the site.", "With self-interaction taken out, the study in r²SCAN traps an electron 1.11 eV from the conduction-band bottom, at a charge of 0. Methods can differ by half an eV or more on such a carrier, even on one structure.", "That near the conduction-band bottom, and at so high a charge, (−1/−2) may not lie in the gap at all, given the error of the correction for the cell's size.", "These further numbers aren't settled. A state at a charge of 0 isn't counted, since a carrier is bound less than in r²SCAN with its self-interaction taken out. If it is counted, then by HSE06's own states, at +1, 0, −1 and −2, the metastable (+1/0) lies 0.49 eV below the conduction-band bottom.", "No starting structure put a second electron into the first one's distortion, so a state with two may lie lower than any here, which would deepen its level or add one.", "HSE06 often makes so wide a gap too narrow, by a few tenths of an eV or, in the widest, by over 2 eV, so levels may lie further from one edge or both than is given, and one just inside the true gap may be missed.", "The remaining notes are on the crystal's structure and ground state.", "The crystal lies 161 meV per atom above another structure of this formula, a measured one (COD 2102550) in space group P6_3/m."], "on_the_method": {"known_error": "Twenty donors' levels were 0.13 eV from measured ones on average, but the eight deeper than 0.1 eV were 0.3 off and the worst 1.2."}}, "run_times": {"this_property": ["Our DFT code, r²SCAN single point (14 atoms, 5×5×5 k-mesh): 6 s on 4 vCPUs (AMD EPYC).", "Our DFT code, HSE06 single point with band energies (14 atoms, 4×4×4 k-mesh, bands at 1 k-point): 15 s on 16 vCPUs (AMD EPYC).", "Our DFT code, r²SCAN single point with band energies (14 atoms, 6×6×6 k-mesh, bands at 4 k-points): 5 s on 4 vCPUs (AMD EPYC).", "Our DFT code, r²SCAN DFPT Γ-point phonons, permittivity and Born charges with their ground state (14 atoms, 5×5×5 k-mesh, further k-points of its own for the field's response): 12 s on 16 vCPUs (AMD EPYC).", "pydefect, finite-size charge corrections, 26 runs: 2 to 4 s each on 4 vCPUs, summing to 60 s.", "Its runs, timed or not, include those on the perfect crystal, and the semilocal search for the defect's structures."]}}